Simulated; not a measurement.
{"material": "amorphous Sb₄₀Ge₉Te₅₁", "family": "selector and phase-change alloys", "design": {"base": "Te", "second": "Ge", "second_percent": 9, "third": "Sb", "third_percent": 40, "fourth": null, "fourth_percent": 0}, "nominal_atomic_percent": {"Ge": 9.0, "Sb": 40.0, "Te": 51.0}, "method": "One cell of this glass, which learned potentials quenched from the melt and DFT then relaxed. One cell's values scatter about the glass's. The melts were cooled under a load, which was chosen to bring six trial glasses near their measured densities. So fast a quench leaves more disorder than a real glass has, and the composition may really crystallise or unmix. VASP then calculated the cells in r²SCAN+rVV10 at one k-point, without spin. A cell counts as relaxed if no force is over 0.15 eV/Å. A learned potential proposes how the ions follow a strain or a field, and directions in which it slides are pinned. That can leave one cell's modulus a fifth too high. The moduli are Voigt's averages, an upper bound. Neighbours are counted within 0.4 Å of the sum of their covalent radii but not across four-membered rings, and their means are over the atoms. The mean bond length averages each kind of bond's median. The formation energy is from the elements' crystals and molecules, whose runs had their own cutoff and k-meshes, with no correction. The electrons' responses are plain r²SCAN's. The spectrum is of independent electrons on a finer mesh, with the empty bands raised by HSE06's shift. Tauc's line is fitted where α is 100,000 to 400,000 per cm. The index is at 1550 nm, from that spectrum alone. The index leaves out the defects' absorption, below the Tauc gap or under 0.25 eV in r²SCAN. A nearly gapless cell's index can be a fifth from the others'.", "check_against_measurements": {"summary": "Against measurements on chalcogenide films and glasses, this method's mean error, and its root-mean-square error in a change, were: density 3% low and 4% (32 cases, and 1 with no value); Young's modulus 14% low and 20% (32 cases); index 7% high and 11% (18 cases); dielectric constant κ 4% high and 24% (8 cases, and 2 with no value); Tauc gap 22% low and 29% (27 cases). Over amorphous materials of all sorts, they were 1% high and 2% for 50 bond lengths, and 1% high and 13% for 53 coordination numbers. Between like materials the Tauc gap did no better than predicting no change. There were too few cases to judge dielectric constant κ. No formation energy or thermal conductivity was compared.", "properties": {"density": {"bar": "met", "least_change_taken_as_resolved": "10%"}, "Young's modulus": {"bar": "missed, with an error in a change of 20%, against a bar of 13% and 44% for predicting no change", "least_change_taken_as_resolved": "22%"}, "refractive index": {"bar": "missed, with an error in a change of 11%, against a bar of 3.5% and 22% for predicting no change", "least_change_taken_as_resolved": "13%"}, "mean bond length": {"bar": "missed, with an error in a change of 2.7% among films, against a bar of 2% and 22% for predicting no change", "least_change_taken_as_resolved": "4%"}, "mean coordination number": {"bar": "missed, with an error in a change of 13% (15% among films), against a bar of 10% and 69% for predicting no change", "least_change_taken_as_resolved": "17%"}}, "failed": {"Tauc gap, between like materials": "an error in a change of 29%, against a bar of 9% and 24% for predicting no change"}}, "atoms_in_the_cell": {"Ge": 9, "Sb": 40, "Te": 51}, "density_g_per_cm3": 5.895, "youngs_modulus_gpa": 26.891, "mean_coordination": 2.78, "mean_bond_length_angstrom": 2.876, "formation_energy_ev_per_atom": 0.022, "bulk_modulus_gpa": 19.057, "shear_modulus_gpa": 10.631, "failures": [], "structure_from_the_learned_potential": {"cubic_cell_side_angstrom": 14.861, "positions_angstrom": {"Ge": [[8.084, 14.46, 7.704], [4.299, 3.404, 9.047], [10.605, 8.051, 0.466], [3.821, 6.356, 12.121], [3.741, 9.353, 4.393], [2.654, 7.646, 8.176], [14.191, 6.364, 0.889], [8.13, 11.786, 3.596], [3.662, 8.834, 11.452]], "Sb": [[3.109, 12.451, 6.548], [12.786, 3.246, 4.044], [7.277, 11.11, 0.024], [5.359, 0.858, 6.518], [6.772, 0.139, 1.074], [14.662, 10.533, 9.34], [0.663, 2.593, 7.067], [13.69, 0.205, 10.051], [5.383, 4.527, 0.611], [10.938, 14.372, 3.713], [0.948, 4.12, 11.702], [7.4, 8.205, 11.211], [10.186, 11.75, 10.992], [11.181, 9.538, 5.337], [1.524, 10.951, 4.384], [11.836, 13.983, 14.232], [12.454, 1.027, 5.814], [6.099, 8.337, 7.441], [4.739, 14.352, 10.54], [0.269, 0.268, 5.07], [10.33, 7.887, 7.696], [11.978, 10.457, 2.284], [12.942, 2.562, 8.446], [9.604, 0.972, 11.183], [13.38, 12.705, 3.616], [1.33, 13.036, 12.984], [14.158, 2.149, 1.708], [13.985, 6.697, 9.129], [7.204, 8.469, 1.311], [7.621, 4.248, 7.877], [13.256, 7.597, 4.647], [13.707, 10.569, 14.789], [7.02, 3.815, 11.782], [10.188, 4.427, 4.728], [9.948, 6.86, 11.612], [2.713, 1.633, 14.61], [2.007, 10.572, 14.43], [3.148, 5.989, 1.834], [8.801, 3.55, 2.316], [0.168, 4.7, 5.118]], "Te": [[5.781, 6.219, 9.509], [12.295, 8.943, 9.864], [9.547, 4.379, 10.249], [3.716, 7.057, 5.713], [1.18, 1.305, 11.267], [6.875, 1.748, 9.75], [14.797, 9.045, 2.52], [9.3, 9.76, 13.118], [0.351, 13.599, 7.38], [4.13, 9.873, 9.027], [9.17, 12.578, 5.85], [8.268, 2.233, 13.731], [8.705, 13.577, 12.573], [12.862, 11.955, 12.196], [9.677, 5.764, 14.202], [6.718, 5.374, 2.968], [12.303, 1.298, 12.407], [4.405, 8.836, 1.873], [10.572, 14.029, 8.975], [1.825, 4.708, 8.944], [3.287, 0.885, 8.49], [4.017, 3.158, 12.587], [2.442, 12.297, 1.981], [14.312, 13.648, 0.754], [11.262, 1.282, 1.422], [8.358, 9.765, 8.765], [12.44, 5.598, 7.016], [1.95, 6.71, 14.252], [0.964, 8.958, 11.5], [12.914, 7.876, 13.847], [13.086, 4.599, 10.915], [5.481, 10.838, 5.649], [8.225, 9.179, 3.839], [9.358, 2.342, 6.49], [1.748, 3.465, 2.983], [9.71, 12.282, 1.509], [4.671, 10.695, 13.098], [6.37, 12.704, 8.953], [4.583, 1.782, 1.921], [11.752, 6.323, 2.55], [13.689, 3.957, 14.489], [3.537, 14.543, 4.68], [5.863, 12.535, 2.503], [2.411, 12.545, 10.395], [8.241, 6.463, 6.067], [0.569, 8.962, 7.066], [7.801, 1.165, 3.546], [4.943, 3.67, 6.344], [6.019, 6.758, 13.571], [3.81, 14.012, 13.978], [12.825, 11.573, 6.416]]}}, "structure_relaxed_by_dft": {"cubic_cell_side_angstrom": 15.021, "positions_angstrom": {"Ge": [[8.028, 14.792, 7.956], [4.405, 3.339, 9.067], [11.489, 7.604, 0.406], [4.004, 6.379, 11.851], [4.04, 9.405, 4.567], [2.805, 7.734, 8.384], [14.854, 6.274, 0.833], [8.27, 11.874, 3.517], [3.806, 8.933, 11.503]], "Sb": [[2.937, 12.605, 6.406], [12.9, 3.15, 4.189], [7.195, 11.483, 14.933], [5.403, 0.717, 6.533], [7.157, 15.012, 1.327], [14.954, 10.623, 9.535], [0.514, 2.617, 7.356], [13.604, 0.372, 10.349], [5.407, 4.552, 1.046], [10.929, 14.48, 3.911], [1.059, 4.174, 11.689], [7.462, 8.389, 11.487], [10.179, 12.171, 11.009], [11.12, 9.595, 5.555], [1.706, 10.804, 4.397], [11.795, 14.261, 14.451], [12.563, 0.887, 5.953], [6.267, 8.534, 7.597], [4.875, 14.511, 10.715], [14.836, 14.68, 4.736], [10.413, 7.965, 7.874], [11.562, 10.172, 1.27], [12.955, 2.787, 8.7], [9.594, 1.284, 11.395], [13.137, 12.474, 3.89], [1.334, 13.282, 13.245], [14.403, 2.064, 1.88], [14.213, 6.873, 9.15], [7.132, 8.82, 0.994], [7.776, 4.348, 8.002], [13.227, 7.785, 4.574], [13.733, 10.688, 14.389], [6.865, 4.027, 12.079], [10.336, 4.492, 4.902], [10.036, 7.042, 11.793], [2.832, 1.954, 14.692], [2.02, 10.719, 14.6], [3.137, 5.924, 2.283], [8.965, 3.564, 2.47], [0.047, 4.705, 5.348]], "Te": [[5.899, 6.313, 9.716], [12.56, 9.033, 10.055], [9.848, 4.772, 10.113], [3.91, 7.114, 5.931], [1.148, 1.357, 11.317], [7.032, 1.826, 9.764], [14.134, 9.389, 2.28], [9.254, 10.115, 13.352], [0.406, 13.679, 7.287], [4.174, 10.047, 9.115], [9.178, 12.827, 5.766], [8.209, 2.367, 13.928], [8.682, 13.95, 12.631], [12.941, 12.364, 12.037], [9.649, 6.04, 14.444], [6.974, 5.455, 3.164], [12.375, 1.482, 12.644], [4.465, 8.795, 2.036], [10.612, 14.397, 9.12], [1.846, 4.653, 8.869], [3.407, 0.807, 8.614], [4.223, 2.939, 12.315], [2.391, 12.283, 2.033], [14.107, 13.334, 0.789], [11.491, 1.341, 1.412], [8.501, 9.92, 8.933], [12.575, 5.75, 7.104], [2.297, 6.438, 14.661], [1.103, 9.025, 11.655], [13.516, 7.441, 13.753], [13.326, 4.627, 10.977], [5.94, 10.788, 5.679], [8.788, 9.277, 3.211], [9.509, 2.463, 6.682], [1.711, 3.454, 3.286], [9.472, 12.956, 1.382], [4.654, 10.824, 13.241], [6.358, 12.903, 8.971], [4.684, 1.855, 1.861], [11.924, 6.137, 2.58], [14.123, 3.853, 14.755], [3.435, 14.802, 4.689], [5.906, 12.695, 2.753], [2.426, 12.854, 10.64], [8.395, 6.705, 6.157], [0.676, 8.987, 7.26], [7.865, 1.275, 3.774], [5.055, 3.541, 6.366], [6.111, 6.588, 13.529], [3.656, 14.331, 14.419], [12.941, 11.464, 6.633]]}}, "run_times": ["melt and quench on a learned NEP in LAMMPS, and an anneal on PET-MAD-S 1.6, 6 runs (100 atoms): 884 to 2,025 s each on 4 vCPUs (AMD EPYC).", "r²SCAN+rVV10 relaxation in VASP, 6 runs (100 atoms): 728 to 1,449 s each on 16 vCPUs (AMD EPYC, Intel Xeon).", "r²SCAN response to a field in VASP (100 atoms): 1,533 s on 16 vCPUs (Intel Xeon).", "r²SCAN+rVV10 force constants in VASP (100 atoms): 684 s on 16 vCPUs (AMD EPYC).", "r²SCAN+rVV10 elastic constants in VASP, 6 runs (100 atoms): 938 to 1,364 s each on 16 vCPUs (AMD EPYC, Intel Xeon).", "HSE06 levels in VASP, 4 runs (100 atoms): 177 to 233 s each on 16 vCPUs (AMD EPYC, Intel Xeon).", "r²SCAN optical spectrum in VASP, 4 runs (100 atoms): 448 to 922 s each on 16 vCPUs (AMD EPYC).", "r²SCAN response to a field in VASP, with no result, 3 runs: 89 to 7,241 s each on 16 vCPUs (Intel Xeon)."]}